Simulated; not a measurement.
{"formula": "Cs2HgBr3Cl", "space_group": "Immm", "property": "spin–orbit splittings at the band edges", "method": {"name": "r²SCAN with spin–orbit coupling", "program": "dft", "known_error": "In our tests on 11 semiconductors with no atom heavier than tellurium, r²SCAN's split-off energies were typically 5% under the measured ones (in Carrier and Wei, arXiv:cond-mat/0403409), while its gaps are usually too narrow, and its spin splittings have had only one test against measurement (Sakano et al., arXiv:1205.3005)."}, "notes": ["The bands, and so the gap, were made self-consistent with spin–orbit coupling, with no atom moved.", "The crystal has an inversion, which with time reversal keeps every level twofold, so no band's spins are split.", "Coordinates of k are in the reciprocal axes of the conventional cell.", "The remaining notes are on the crystal's structure and ground state.", "The gap of a halide in r²SCAN+rVV10 is typically 25 to 35% too narrow, by our tests."], "structure": {"cell": {"a": 5.433, "b": 5.531, "c": 17.429}, "sites": [["Cs", "4i", 0, 0, 0.3633], ["Hg", "2a", 0, 0, 0], ["Br", "2d", 0.5, 0, 0.5], ["Br", "4i", 0, 0, 0.158], ["Cl", "2b", 0, 0.5, 0.5]], "relaxed_in": "r²SCAN+rVV10", "starting_structure": "a calculated one from the Alexandria database"}, "values": {"r²SCAN_gap_without_the_coupling_eV": 1.49, "r²SCAN_gap_with_the_coupling_eV": 1.44, "valence_top_at": "zone-boundary point k = (0.5, 0.5, 0)", "conduction_bottom_at": "Γ", "valence_spin_splitting_meV": 0, "valence_spin_splitting_coefficient_α_eV_Å": 0, "conduction_spin_splitting_meV": 0, "conduction_spin_splitting_coefficient_α_eV_Å": 0}, "ground_state": {"method": "r²SCAN+rVV10", "program": "dft", "energy_above_hull_meV_per_atom": 8, "magnetic_order": "none"}, "notes_on_the_results": {"notes": ["Without the coupling, neither edge is a threefold level that lies clear of the other bands, so no split-off energy is given."]}, "run_times": {"this_property": ["r²SCAN single point, 2 runs (7 atoms): 12 s (36 k-points) and 27 s (147 k-points) on 4 vCPUs (Intel Xeon).", "r²SCAN single point with band energies, 3 runs (7 atoms, 36 k-points): from 12 s (bands at 15 k-points) to 21 s (bands at 63 k-points) on 4 vCPUs (Intel Xeon), summing to 47 s.", "r²SCAN+SOC single point with band energies (7 atoms, 36 k-points, with a search for the band edges over many further k-points): 15 s on 16 vCPUs (Intel Xeon).", "Together these used 9.7 vCPU-minutes."]}}